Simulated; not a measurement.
{"formula": "C4H11Br2N", "space_group": "Pnma", "property": "spin–orbit splittings at the band edges", "method": {"name": "r²SCAN with spin–orbit coupling", "program": "dft", "known_error": "In our tests on 11 semiconductors with no atom heavier than tellurium, r²SCAN's split-off energies were typically 5% under the measured ones (in Carrier and Wei, arXiv:cond-mat/0403409), while its gaps are usually too narrow, and its spin splittings have had only one test against measurement (Sakano et al., arXiv:1205.3005)."}, "notes": ["The bands, and so the gap, were made self-consistent with spin–orbit coupling, with no atom moved.", "The crystal has an inversion, which with time reversal keeps every level twofold, so no band's spins are split.", "Coordinates of k are in the reciprocal axes of the conventional cell.", "The remaining notes are on the crystal's structure and ground state.", "In a crystal of molecules, the gap in r²SCAN+rVV10 was typically 35 to 45% narrower than by G₀W₀ in our tests."], "values": {"r²SCAN_gap_without_the_coupling_eV": 4.61, "r²SCAN_gap_with_the_coupling_eV": 4.49, "valence_top_at": "Γ", "conduction_bottom_at": "near k = (0.03, 0.01, 0.28)", "valence_spin_splitting_meV": 0, "valence_spin_splitting_coefficient_α_eV_Å": 0, "conduction_spin_splitting_meV": 0, "conduction_spin_splitting_coefficient_α_eV_Å": 0}, "structure": {"cell": {"a": 19.437, "b": 6.913, "c": 5.617}, "sites": [["C", "4c", 0.0408, 0.25, 0.1443], ["C", "4c", 0.1631, 0.25, 0.1861], ["C", "8d", 0.1092, 0.0738, 0.8505], ["H", "4c", -0.0013, 0.25, 0.0158], ["H", "8d", 0.0397, 0.1199, 0.2537], ["H", "8d", 0.0649, 0.079, 0.7325], ["H", "8d", 0.1073, 0.5535, 0.9647], ["H", "8d", 0.1567, 0.0754, 0.7484], ["H", "8d", 0.1577, 0.1184, 0.2912], ["N", "4c", 0.1069, 0.25, 0.0046], ["Br", "4c", 0.2552, 0.25, 0.0503], ["Br", "4c", 0.4179, 0.25, 0.884]], "relaxed_in": "r²SCAN+rVV10", "starting_structure": "a measured one from the Crystallography Open Database"}, "ground_state": {"method": "r²SCAN+rVV10", "program": "dft", "energy_above_hull_meV_per_atom": 135, "magnetic_order": "none"}, "notes_on_the_results": {"notes": ["Without the coupling, neither edge is a threefold level that lies clear of the other bands, so no split-off energy is given."]}, "run_times": {"this_property": ["r²SCAN single point (72 atoms, 12 k-points): 38 s on 4 vCPUs (Intel Xeon).", "r²SCAN single point (72 atoms, 48 k-points): 10 s on 16 vCPUs (AMD EPYC).", "r²SCAN single point with band energies, 2 runs (72 atoms, 12 k-points): 11 s (bands at 34 k-points) and 12 s (bands at 18 k-points) on 16 vCPUs (AMD EPYC).", "r²SCAN+SOC single point with band energies (72 atoms, 12 k-points, with a search for the band edges over many further k-points): 28 s on 16 vCPUs (AMD EPYC).", "Together these used 19 vCPU-minutes."]}}